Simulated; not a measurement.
{"formula": "Y2Zr8O19", "space_group": "P-4m2", "property": "phonon spectrum", "method": {"name": "harmonic phonons by finite displacements in r²SCAN", "program": "Our DFT code for the forces and phonopy 4.13 for the interpolation, with our own scripts for the force constants and sums", "known_error": "In our tests of r²SCAN, 11 of 136 crystals with a measured structure had an imaginary mode, and in 7 crystals whose lowest mode was at 20i to 73i cm⁻¹, VASP's lay within 9 cm⁻¹ of it."}, "notes": ["The force constants are from frozen waves at 6 distinct wavevectors, on a superlattice that is at least 7 Å across.", "The LO–TO splitting is from Born charges and ε∞ found by perturbation theory in our DFT code with r²SCAN.", "The optical frequencies at Γ are without the shift of the longitudinal modes.", "The zone's boundary is listed only where a wave doubles the cell.", "The dispersion's lines are in the reciprocal axes of the conventional cell, and run from Γ up to the wave that doubles the primitive cell. A point with * is interpolated, which is least sure for the lowest branches, and can make a real mode imaginary. At ζ = 0 the longitudinal modes have their shift for that direction. On a superlattice under 10 Å across, a low mode with * can be off by half or more, as one was in our test of HfVGe.", "A negative frequency is an imaginary one.", "The remaining notes are on the crystal's structure and ground state.", "The gap in r²SCAN is typically 20 to 30% too narrow, by our tests."], "caution": "Some of these results are doubtful; see the notes after them.", "values": {"has_imaginary_modes": true, "most_imaginary_frequency_cm-1": -200, "most_imaginary_at": "A", "highest_frequency_cm-1": 732, "optical_frequencies_at_gamma_cm-1": [-54, 34, 34, 37, 37, 59, 59, 73, 73, 89, 89, 93, 113, 113, 121, 121, 121, 129, 129, 130, 130, 137, 137, 155, 155, 166, 174, 174, 193, 193, 200, 231, 231, 245, 262, 271, 272, 272, 297, 299, 310, 310, 313, 330, 337, 352, 352, 380, 380, 396, 442, 446, 446, 479, 479, 484, 484, 495, 495, 499, 515, 515, 524, 554, 554, 555, 567, 576, 589, 589, 608, 608, 618, 618, 643, 647, 651, 656, 660, 666, 671, 671, 676, 695], "highest_longitudinal_frequency_at_gamma_cm-1": 704, "frequencies_at_zone_boundary_cm-1": {"A": [-200, -200, -112, -112, 28, 28, 61, 61, 112, 112, 120, 120, 121, 121, 127, 127, 132, 151, 157, 159, 159, 173, 178, 186, 189, 195, 202, 226, 231, 241, 241, 247, 250, 251, 253, 261, 261, 261, 267, 267, 268, 268, 280, 280, 288, 322, 334, 334, 346, 363, 363, 375, 380, 394, 410, 410, 414, 430, 442, 448, 471, 474, 488, 511, 518, 520, 541, 550, 550, 563, 563, 570, 573, 573, 580, 580, 606, 660, 660, 674, 674, 681, 681, 685, 685, 728, 728], "M": [-200, -200, -112, -112, 24, 24, 63, 63, 112, 112, 120, 120, 121, 121, 127, 127, 132, 148, 159, 159, 168, 172, 173, 177, 192, 200, 207, 223, 227, 241, 241, 245, 250, 251, 261, 261, 261, 261, 262, 268, 268, 268, 280, 280, 288, 322, 334, 334, 346, 363, 363, 375, 380, 394, 403, 414, 420, 430, 437, 448, 471, 476, 488, 510, 518, 520, 541, 550, 550, 563, 563, 570, 573, 573, 580, 580, 606, 660, 660, 674, 674, 681, 681, 685, 685, 728, 728], "Z": [-52, 17, 17, 19, 19, 49, 49, 49, 53, 53, 54, 75, 75, 89, 89, 113, 113, 121, 121, 129, 129, 130, 130, 137, 137, 147, 153, 155, 155, 174, 174, 193, 193, 208, 231, 231, 237, 256, 272, 272, 275, 296, 310, 310, 312, 336, 337, 352, 352, 380, 380, 382, 446, 446, 451, 479, 479, 484, 484, 488, 495, 495, 515, 515, 533, 540, 554, 554, 570, 573, 589, 589, 608, 608, 618, 618, 643, 643, 651, 651, 656, 660, 666, 671, 671, 676, 695], "X": [92, 108, 110, 112, 112, 112, 112, 114, 115, 116, 123, 127, 135, 143, 146, 152, 152, 159, 160, 160, 212, 221, 223, 224, 235, 246, 250, 251, 261, 261, 263, 272, 279, 296, 303, 320, 322, 330, 334, 339, 349, 351, 355, 358, 360, 368, 372, 379, 398, 398, 411, 419, 424, 427, 430, 451, 454, 464, 465, 471, 488, 492, 506, 508, 511, 518, 523, 525, 526, 527, 529, 533, 544, 547, 550, 567, 581, 615, 618, 634, 636, 643, 651, 656, 656, 662, 732], "R": [92, 108, 110, 112, 112, 112, 112, 114, 114, 116, 122, 126, 137, 145, 146, 151, 153, 158, 159, 162, 212, 214, 225, 228, 235, 246, 250, 252, 259, 261, 263, 272, 281, 294, 300, 320, 329, 330, 334, 339, 342, 349, 355, 361, 362, 368, 370, 380, 398, 398, 410, 419, 424, 427, 432, 449, 450, 465, 468, 471, 488, 492, 506, 506, 511, 518, 523, 525, 526, 527, 530, 533, 544, 547, 550, 567, 581, 615, 618, 634, 636, 643, 651, 656, 656, 662, 732]}, "dispersion_cm-1": {"(ζ, 0, 0)": {"ζ = 0": [-54, 0, 0, 0, 34, 34, 37, 37, 59, 59, 73, 73, 89, 89, 93, 113, 117, 121, 121, 124, 129, 129, 130, 133, 137, 148, 155, 156, 166, 174, 183, 193, 200, 207, 231, 245, 262, 269, 271, 272, 290, 297, 299, 310, 313, 326, 330, 337, 352, 366, 380, 396, 426, 442, 446, 474, 479, 484, 484, 494, 495, 499, 515, 515, 524, 553, 554, 555, 567, 576, 588, 589, 608, 608, 618, 618, 643, 647, 651, 651, 656, 660, 666, 671, 676, 695, 704], "ζ = 1/4*": [41, 73, 82, 88, 91, 93, 95, 96, 105, 116, 120, 123, 124, 127, 131, 146, 153, 157, 165, 168, 177, 180, 188, 208, 212, 214, 219, 224, 229, 239, 249, 251, 254, 254, 255, 271, 276, 279, 294, 301, 303, 317, 327, 331, 345, 353, 364, 370, 391, 392, 394, 415, 418, 439, 440, 464, 466, 467, 479, 482, 491, 493, 494, 500, 524, 525, 530, 543, 549, 555, 558, 565, 576, 583, 584, 586, 595, 623, 632, 644, 651, 656, 656, 663, 670, 675, 721], "ζ = 1/2": [92, 108, 110, 112, 112, 112, 112, 114, 115, 116, 123, 127, 135, 143, 146, 152, 152, 159, 160, 160, 212, 221, 223, 224, 235, 246, 250, 251, 261, 261, 263, 272, 279, 296, 303, 320, 322, 330, 334, 339, 349, 351, 355, 358, 360, 368, 372, 379, 398, 398, 411, 419, 424, 427, 430, 451, 454, 464, 465, 471, 488, 492, 506, 508, 511, 518, 523, 525, 526, 527, 529, 533, 544, 547, 550, 567, 581, 615, 618, 634, 636, 643, 651, 656, 656, 662, 732]}, "(ζ, ζ, 0)": {"ζ = 0": [-54, 0, 0, 0, 34, 34, 37, 37, 59, 59, 73, 73, 89, 89, 93, 113, 117, 121, 121, 124, 129, 129, 130, 133, 137, 148, 155, 156, 166, 174, 183, 193, 200, 207, 231, 245, 262, 269, 271, 272, 290, 297, 299, 310, 313, 326, 330, 337, 352, 366, 380, 396, 426, 442, 446, 474, 479, 484, 484, 494, 495, 499, 515, 515, 524, 553, 554, 555, 567, 576, 588, 589, 608, 608, 618, 618, 643, 647, 651, 651, 656, 660, 666, 671, 676, 695, 704], "ζ = 1/4*": [65, 75, 84, 92, 100, 105, 107, 112, 112, 113, 119, 119, 138, 151, 154, 159, 175, 181, 188, 199, 207, 209, 211, 216, 217, 222, 226, 228, 232, 233, 240, 241, 255, 255, 267, 269, 272, 276, 285, 289, 304, 317, 324, 328, 347, 352, 365, 366, 373, 380, 386, 392, 416, 426, 430, 433, 439, 441, 449, 454, 460, 467, 467, 472, 495, 519, 548, 552, 571, 576, 577, 584, 589, 589, 590, 601, 608, 613, 620, 639, 640, 649, 655, 662, 668, 699, 708], "ζ = 1/2": [-200, -200, -112, -112, 24, 24, 63, 63, 112, 112, 120, 120, 121, 121, 127, 127, 132, 148, 159, 159, 168, 172, 173, 177, 192, 200, 207, 223, 227, 241, 241, 245, 250, 251, 261, 261, 261, 261, 262, 268, 268, 268, 280, 280, 288, 322, 334, 334, 346, 363, 363, 375, 380, 394, 403, 414, 420, 430, 437, 448, 471, 476, 488, 510, 518, 520, 541, 550, 550, 563, 563, 570, 573, 573, 580, 580, 606, 660, 660, 674, 674, 681, 681, 685, 685, 728, 728]}, "(0, 0, ζ)": {"ζ = 0": [-54, 0, 0, 0, 34, 34, 37, 37, 59, 59, 73, 73, 89, 89, 93, 113, 113, 121, 121, 121, 129, 129, 130, 130, 137, 137, 155, 155, 166, 174, 174, 193, 193, 201, 231, 231, 245, 262, 271, 272, 272, 299, 310, 310, 312, 323, 337, 352, 352, 380, 380, 396, 440, 446, 446, 479, 479, 484, 484, 495, 495, 499, 515, 515, 520, 549, 554, 554, 567, 575, 589, 589, 608, 608, 618, 618, 643, 643, 651, 651, 656, 660, 666, 671, 671, 676, 695], "ζ = 1/4*": [-53, 9, 9, 25, 27, 27, 43, 43, 57, 57, 74, 74, 77, 89, 89, 113, 113, 121, 121, 129, 129, 130, 130, 133, 137, 137, 155, 155, 162, 174, 174, 193, 193, 204, 231, 231, 242, 258, 272, 272, 274, 297, 310, 310, 312, 329, 337, 352, 352, 380, 380, 389, 445, 446, 446, 479, 479, 484, 484, 493, 495, 495, 515, 515, 526, 545, 554, 554, 568, 574, 589, 589, 608, 608, 618, 618, 643, 643, 651, 651, 656, 660, 666, 671, 671, 676, 695], "ζ = 1/2": [-52, 17, 17, 19, 19, 49, 49, 49, 53, 53, 54, 75, 75, 89, 89, 113, 113, 121, 121, 129, 129, 130, 130, 137, 137, 147, 153, 155, 155, 174, 174, 193, 193, 208, 231, 231, 237, 256, 272, 272, 275, 296, 310, 310, 312, 336, 337, 352, 352, 380, 380, 382, 446, 446, 451, 479, 479, 484, 484, 488, 495, 495, 515, 515, 533, 540, 554, 554, 570, 573, 589, 589, 608, 608, 618, 618, 643, 643, 651, 651, 656, 660, 666, 671, 671, 676, 695]}}, "density_of_states": {"bin_width_cm-1": 40, "percent_of_modes": [0, 2, 9, 9, 6, 7, 8, 7, 5, 5, 5, 6, 5, 5, 7, 3, 7, 1, 1], "percent_imaginary": 0.5}, "mean_frequency_cm-1": null, "zero_point_energy_meV_per_atom": null, "vibrational_entropy_J_per_K_mol_atoms": null, "isochoric_heat_capacity_J_per_K_mol_atoms": null}, "structure": {"cell": {"a": 3.623, "c": 26.03}, "sites": [["Y", "2g", 0, 0.5, 0.4415], ["Zr", "2g", 0, 0.5, 0.0488], ["Zr", "2g", 0, 0.5, 0.2454], ["Zr", "2g", 0, 0.5, 0.6555], ["Zr", "2g", 0, 0.5, 0.8532], ["O", "1a", 0, 0, 0], ["O", "1b", 0.5, 0.5, 0], ["O", "1c", 0.5, 0.5, 0.5], ["O", "2e", 0, 0, 0.1017], ["O", "2e", 0, 0, 0.2028], ["O", "2e", 0, 0, 0.3031], ["O", "2e", 0, 0, 0.4022], ["O", "2f", 0.5, 0.5, 0.0942], ["O", "2f", 0.5, 0.5, 0.1898], ["O", "2f", 0.5, 0.5, 0.287], ["O", "2f", 0.5, 0.5, 0.3855]], "relaxed_in": "r²SCAN", "starting_structure": "a calculated one from the Alexandria database"}, "ground_state": {"method": "r²SCAN", "program": "our DFT code", "energy_above_hull_meV_per_atom": 103, "magnetic_order": "none"}, "notes_on_the_results": {"notes": ["There are imaginary modes at 4 of the 6 wavevectors that were calculated. The lowest calculated mode is 200i cm⁻¹ at A. It has 100% of its kinetic energy on O, and moves the atoms mostly perpendicular to c. O moves furthest. So the crystal would distort at 0 K, unless zero-point motion prevents it. Heat can make such a structure stable, which harmonic phonons can't show.", "The sums over the modes don't count as values, since they need every mode to be real. With every imaginary mode, which is 0.5% of all, taken as a real one of the same size, the sums over the zone give a mean frequency of 354 cm⁻¹, a zero-point energy of 65.9 meV per atom, and at 298 K an entropy of 19.3 and a heat capacity of 19.1 J/(K·mol of atoms)."]}, "run_times": {"this_property": ["Our DFT code, r²SCAN single point (29 atoms, 128 k-points): 49 s on 4 vCPUs (AMD EPYC).", "Our DFT code, r²SCAN single point, 129 runs: from 19 s (29 atoms, 128 k-points) to 87 s (58 atoms, 64 k-points) on 16 vCPUs (AMD EPYC), summing to 99 min.", "Our DFT code, r²SCAN DFPT permittivity and Born charges with their ground state (29 atoms, 64 k-points, further k-points of its own for the field's response): 30 s on 16 vCPUs (AMD EPYC).", "phonopy, phonon spectrum and thermal properties from given force constants (29 atoms): 9 s on 4 vCPUs (Intel Xeon).", "phonopy, phonon density of states from given force constants (29 atoms): 2 s on 4 vCPUs (Intel Xeon).", "phonopy, phonon dispersion from given force constants (29 atoms): 2 s on 4 vCPUs (Intel Xeon).", "Together these used 27 vCPU-hours."]}}